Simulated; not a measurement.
{"what": "Decomposition of IrCp(CO)2 in the gas", "formula": "IrC7H5O2", "abbreviations": {"Cp": "cyclopentadienyl, C5H5"}, "about": "The first step by which one uncharged molecule falls into two, in the gas, which competes with atomic layer deposition. Routes of several steps, chains of radicals, reactions between molecules and those on surfaces weren't searched, and any of them can be far faster. The molecule is a precursor, a co-reactant or a possible by-product of a cycle that deposits a conductor, and may never have been made. Formulas show which atoms are joined, and no multiple bonds.", "method": {"program": "The DFT code, in Gaussian basis sets, with all electrons and scalar relativity (X2C), but for the values that are marked as in plane waves.", "search": "The learned potential OrbMol-v2 searched each species' shapes, conformers and spins. It also ranked the breaking of every bond outside a ring, and the usual eliminations, in which an atom or group moves through a ring of up to six to another that then leaves. It sought the saddles of up to six with low products. DFT followed the loss of each ligand from a metal, and what the potential found likeliest of the rest. Retro-ene steps, those that break two bonds of a ring, and most within one alkyl group weren't searched.", "structures": "The lowest few forms of each low spin, and the saddles, were relaxed in PBE0-D3(BJ), which also gave the harmonic vibrations. That used x2c-TZVPPall on C and H, and the energies' basis on other atoms.", "energies": "Single points on those structures, each with a search for lower electronic states, in x2c-TZVPPall (quadruple zeta from K on) with added diffuse functions, and with no counterpoise correction. Open shells are unrestricted, and so is a singlet where that lowers it. Each species has the spin that is lowest in ωB97M-V, which is the main method, and a saddle has the molecule's. ωB97M(2) is a double hybrid, which can fail badly for a partly filled d shell.", "CCSD(T)": "On restricted Hartree–Fock orbitals, in x2c-TZVPPall, plus MP2's change on going to x2c-QZVPPall with added diffuse functions. Hf to Hg instead have cc-pwCVTZ-PP and cc-pwCVQZ-PP, with core potentials. The valence is correlated, with any shells just under it. It isn't extrapolated to a complete basis.", "plane_waves": "Four functionals that are used on metals' surfaces are shown for comparison, and enter no rate. They are PAW single points on the same structures and spins, with 10 Å or more between periodic images, and cutoffs centred on 510 or 570 eV. RPBE has no dispersion, and optB88-vdW is close kin to rev-vdW-DF2, so their agreement shows little.", "thermal_terms": "An ideal gas of rigid rotors with unscaled harmonic vibrations, in one conformer. The entropy of modes under about 100 cm⁻¹ is damped by Grimme's formula. All the methods share these terms, and the spin–orbit shift.", "charges_and_bond_orders": "Intrinsic charges come from the DFT code's own form of intrinsic atomic orbitals, and bond orders are Wiberg–Mayer indices in similar orbitals.", "rates": "A channel with a saddle has transition-state theory's rate, with no tunnelling. One without is a rough ceiling, as no path was calculated: the equilibrium constant, times the rate at which its products would rejoin at every collision of hard spheres 5 Å across. That ceiling and kT/h cap every channel. A barrier to rejoining, a change of spin or the need to line up can make the real rate lower by powers of ten. Each is then slowed to 100 Pa of N2 by Lindemann and Hinshelwood's formula, with strong collisions and harmonic states. They're forward rates alone, and an error of 10 kJ/mol changes one 8-fold at 300 °C. The shared entropies' error can be tenfold too, and isn't in the spread."}, "check_against_measurements": "On 25 measured binding enthalpies of neutral ligands (mostly CO on transition metals, and amines and ethers on group 13), ωB97M-V is off by a mean of 13 kJ/mol (12%), and misses the marks that were set beforehand. On 30 measured transition metals' bond enthalpies (nearly all to F, Cl or methyl, and none of them to Zr or Hf), ωB97M-V is off by a mean of 18 kJ/mol (4.8%), and passes the marks that were set beforehand. Those had too few cases like this molecule's fastest channel to check it. Against 5 measured rates of silanes' and aluminium alkyls' eliminations at high pressure, the rates were off by a mean factor of 18.1 in ωB97M-V, 19.8 in PBE0-D3(BJ) and 86.0 in r²SCAN-D4. As free-energy barriers, in ωB97M-V, 8 differences between them of over 0.2 eV (0.68 on average) were 29% off, and 100% had the right sign. So ωB97M-V missed our pass mark (tenfold, with differences under 50% off and 85% right in sign). No transition metal's rate was checked, nor the slowing at low pressure.", "searched": {"starts_of_the_molecule": 34, "channels_ranked_by_the_learned_potential": 6, "saddles_sought": 0, "saddles_that_it_found": 0}, "doubts": ["Some of these results are doubtful; see the notes after them."], "channels": [{"reaction": "IrCp(CO)2 → IrCp(CO) + CO", "how": "a ligand leaves the metal", "products_less_the_molecule": {"enthalpy_at_298_K_kJ_per_mol": {"ωB97M-V": 271.4, "PBE0-D3(BJ)": 298.5, "r²SCAN-D4": 299.6, "ωB97M(2)": 296.4, "CCSD(T)": 283.9}, "agreement": "They agree on its sign, and span 28 kJ/mol, or 10% of ωB97M-V's.", "the_same_in_plane_waves": {"rev-vdW-DF2": 301.7, "r²SCAN+rVV10": 299.4, "optB88-vdW": 293.5, "RPBE": 269.0}, "spin–orbit_shift_within_those_kJ_per_mol (self-consistent two-component PBE0's)": -9.0, "PBE0-D3(BJ)_entropy_at_298_K_and_1_bar_J_per_mol_K": 167}, "spin": "Reaching the products' lowest spins needs a change of spin, whose crossing wasn't calculated.", "ceiling_on_the_forward_rate_at_300_°C": {"log10_per_s_in_100_Pa_of_N2": {"ωB97M-V": -6.1, "PBE0-D3(BJ)": -8.5, "r²SCAN-D4": -8.6, "ωB97M(2)": -8.3, "CCSD(T)": -7.2}, "in_ωB97M-V": {"at_high_pressure": {"log10_per_s": -6.1, "Arrhenius_energy_kJ_per_mol": 270, "log10_of_the_prefactor_per_s": 18.5}, "log10_of_the_share_of_10_Pa_of_this_reactant_that_this_step_alone_would_split_at_equilibrium": -5.9}}}, {"reaction": "IrCp(CO)2 → Ir(CO)2 + Cp", "how": "a ligand leaves the metal", "products_less_the_molecule": {"enthalpy_at_298_K_kJ_per_mol": {"ωB97M-V": 385.6, "PBE0-D3(BJ)": 394.8, "r²SCAN-D4": 387.5, "ωB97M(2)": 431.5, "CCSD(T)": 401.3}, "agreement": "They agree on its sign, and span 46 kJ/mol, or 12% of ωB97M-V's.", "the_same_in_plane_waves": {"rev-vdW-DF2": 388.9, "r²SCAN+rVV10": 392.6, "optB88-vdW": 367.4, "RPBE": 326.1}, "spin–orbit_shift_within_those_kJ_per_mol (self-consistent two-component PBE0's)": -29.5, "PBE0-D3(BJ)_entropy_at_298_K_and_1_bar_J_per_mol_K": 187}, "ceiling_on_the_forward_rate_at_300_°C": {"log10_per_s_in_100_Pa_of_N2": {"ωB97M-V": -15.7, "PBE0-D3(BJ)": -16.6, "r²SCAN-D4": -15.9, "ωB97M(2)": -19.9, "CCSD(T)": -17.1}, "in_ωB97M-V": {"at_high_pressure": {"log10_per_s": -15.7, "Arrhenius_energy_kJ_per_mol": 383, "log10_of_the_prefactor_per_s": 19.1}, "log10_of_the_share_of_10_Pa_of_this_reactant_that_this_step_alone_would_split_at_equilibrium": -10.7}}}], "these_channels_together": {"conditions": "10 Pa of the vapour in 100 Pa of N2. In ωB97M-V at 300 °C the fastest is IrCp(CO)2 → IrCp(CO) + CO, which has only a ceiling. It's for single molecules, with no oligomer counted.", "fastest_of_them_at_300_°C": "the same in every method", "log10_of_the_ceiling_on_the_forward_rate_per_s": {"100 °C": {"ωB97M-V": -19.3, "PBE0-D3(BJ)": -23.1, "r²SCAN-D4": -23.2, "ωB97M(2)": -22.8, "CCSD(T)": -21.0}, "200 °C": {"ωB97M-V": -11.3, "PBE0-D3(BJ)": -14.3, "r²SCAN-D4": -14.4, "ωB97M(2)": -14.0, "CCSD(T)": -12.7}, "300 °C": {"ωB97M-V": -6.1, "PBE0-D3(BJ)": -8.5, "r²SCAN-D4": -8.6, "ωB97M(2)": -8.3, "CCSD(T)": -7.2}, "400 °C": {"ωB97M-V": -2.4, "PBE0-D3(BJ)": -4.5, "r²SCAN-D4": -4.6, "ωB97M(2)": -4.4, "CCSD(T)": -3.4}}, "spread_across_methods_in_powers_of_ten": {"100 °C": 4.0, "200 °C": 3.1, "300 °C": 2.6, "400 °C": 2.2}, "°C_at_which_the_ceiling_on_the_forward_rate_reaches_0.01_per_s": {"ωB97M-V": 415, "PBE0-D3(BJ)": 485, "r²SCAN-D4": 485, "ωB97M(2)": 480, "CCSD(T)": 445}, "°C_at_which_IrCp(CO)2 → IrCp(CO) + CO_alone_would_split_1%_of_10_Pa_of_its_reactant_at_equilibrium": {"ωB97M-V": 570, "PBE0-D3(BJ)": 655, "r²SCAN-D4": 660, "ωB97M(2)": 650, "CCSD(T)": 610}}, "species": [{"species": "IrCp(CO)2", "spin_in_ωB97M-V": "singlet", "spins_relaxed_in_DFT": ["singlet"], "in_PBE0-D3(BJ)": {"ligands": [{"ligand": "Cp", "count": 1, "distances_Å": {"Ir–C": [2.244, 2.246, 2.28, 2.286, 2.287]}, "summed_bond_order": 1.05, "intrinsic_charge_e": -0.37}, {"ligand": "CO", "count": 2, "distances_Å": {"Ir–C": [1.841]}, "summed_bond_order": 1.13, "intrinsic_charge_e": -0.13}], "centre's_charge_e": {"intrinsic": 0.62, "Bader": 0.54}, "dipole_moment_D": 3.86, "highest_filled_level_eV": -6.08, "orbital_gap_eV": 5.3, "zero_point_energy_kJ_per_mol": 267.8, "entropy_at_298_K_J_per_mol_K": 407, "atoms_Å": "Ir 0.000 0.000 0.000; C -1.024 -0.011 2.037; H -1.958 -0.516 2.220; C -0.860 1.328 1.592; H -1.657 2.026 1.388; C 0.541 1.621 1.519; H 0.977 2.564 1.232; C 1.242 0.450 1.866; H 2.313 0.333 1.895; C 0.276 -0.569 2.155; H 0.503 -1.579 2.458; C 0.623 -1.445 -0.956; O 1.011 -2.351 -1.541; C -0.651 0.674 -1.585; O -1.063 1.101 -2.566"}}, {"species": "IrCp(CO)", "spin_in_ωB97M-V": "triplet", "spins_relaxed_in_DFT": ["singlet", "triplet"], "other_low_spins'_electronic_energies_over_it_kJ_per_mol": {"broken-symmetry singlet": {"ωB97M-V": 8.4, "PBE0-D3(BJ)": 7.5, "r²SCAN-D4": 9.2, "ωB97M(2)": 5.5}}, "in_PBE0-D3(BJ)": {"ligands": [{"ligand": "Cp", "count": 1, "distances_Å": {"Ir–C": [2.228, 2.24, 2.242, 2.26, 2.26]}, "summed_bond_order": 1.54, "intrinsic_charge_e": -0.31}, {"ligand": "CO", "count": 1, "distances_Å": {"Ir–C": [1.846]}, "summed_bond_order": 1.23, "intrinsic_charge_e": -0.17}], "centre's_charge_e": {"intrinsic": 0.48, "Bader": 0.36}, "atoms_Å": "Ir 0.000 0.000 0.000; C 1.160 1.357 1.385; H 1.888 2.067 1.027; C 1.418 0.004 1.735; H 2.378 -0.486 1.695; C 0.187 -0.591 2.140; H 0.054 -1.604 2.485; C -0.830 0.404 2.044; H -1.874 0.270 2.277; C -0.230 1.605 1.575; H -0.741 2.535 1.387; C -0.096 0.672 -1.717; O -0.139 1.150 -2.760"}}, {"species": "CO", "spin_in_ωB97M-V": "singlet", "in_PBE0-D3(BJ)": {"bond_lengths_Å": {"C–O": [1.12]}, "atoms_Å": "C 0.000 0.000 0.000; O -1.112 0.001 -0.160"}}, {"species": "Ir(CO)2", "spin_in_ωB97M-V": "doublet", "spins_relaxed_in_DFT": ["doublet"], "in_PBE0-D3(BJ)": {"ligands": [{"ligand": "CO", "count": 2, "distances_Å": {"Ir–C": [1.907]}, "summed_bond_order": 0.9, "intrinsic_charge_e": -0.01}], "centre's_charge_e": {"intrinsic": 0.02, "Bader": 0.24}, "atoms_Å": "Ir 0.000 0.000 0.000; C 1.073 -1.575 -0.072; O 1.711 -2.512 -0.112; C -1.078 1.572 0.078; O -1.720 2.505 0.125"}}, {"species": "Cp", "spin_in_ωB97M-V": "doublet", "in_PBE0-D3(BJ)": {"bond_lengths_Å": {"C–H": [1.08], "C–C": [1.36, 1.37, 1.42, 1.44, 1.47]}, "atoms_Å": "C 0.000 0.000 0.000; H 0.212 0.166 -1.048; C 0.111 0.969 1.029; H 0.420 1.994 0.902; C -0.247 0.355 2.200; H -0.275 0.806 3.182; C -0.596 -1.044 1.906; H -0.916 -1.769 2.640; C -0.442 -1.245 0.572; H -0.614 -2.160 0.027"}}], "relaxed_again_in_plane_waves": {"method": "From the same search, relaxed in rev-vdW-DF2 with the spin held, and with vibrations by finite differences. Its entropy is harmonic, at 1 bar, with softer modes raised to 50 cm⁻¹.", "species": [{"species": "IrCp(CO)2", "in_rev-vdW-DF2": {"spin": "singlet", "entropy_at_298_K_J_per_mol_K": 416, "wavenumbers_cm⁻¹_(imaginary_as_negative)": "8 94 94 99 268 295 313 405 493 532 539 544 583 590 592 772 787 821 821 834 882 886 978 1002 1043 1044 1102 1243 1333 1342 1393 1422 1968 2028 3146 3147 3158 3167 3174"}}]}, "notes_on_the_results": {"doubts": ["The fastest channel, IrCp(CO)2 → IrCp(CO) + CO, needs a change of spin, so its real rate may be lower by many powers of ten.", "The energy of IrCp(CO)2 → Ir(CO)2 + Cp by ωB97M(2) lies 37 kJ/mol outside the other functionals' 429 to 438 (all electronic). Either side may be wrong.", "In ωB97M-V the broken-symmetry singlet of IrCp(CO) is only 8 kJ/mol higher, which is too little to be sure of its spin.", "Ir(CO)2 has a degenerate ground state, whose spin–orbit lowering (about 42 kJ/mol to first order) is treated only roughly, and may be off by half or more. Every method shares that error."]}, "run_times": ["search over shapes, conformers and spins, with the learned potential OrbMol-v2, 5 runs (2 to 15 atoms): 9 to 85 s each on 4 vCPUs (AMD EPYC, Intel Xeon).", "rev-vdW-DF2 relaxations and vibrations in plane waves, in the DFT code (15 atoms): 1,375 s on 8 vCPUs (AMD EPYC).", "single points in four functionals in plane waves, in the DFT code, 6 runs (2 to 15 atoms): 57 to 160 s each on 8 vCPUs (AMD EPYC).", "PBE0-D3(BJ) relaxations and vibrations, in the DFT code, 2 runs (13 to 15 atoms): 221 to 610 s each on 8 vCPUs (AMD EPYC).", "single points in four functionals, with PBE0's charges and bond orders, in the DFT code, 3 runs (13 to 15 atoms): 135 to 292 s each on 8 vCPUs (AMD EPYC).", "survey of the ways to fall apart, with the learned potential OrbMol-v2 (15 atoms): 73 s on 4 vCPUs (AMD EPYC).", "PBE0 single points without and with spin–orbit coupling, in the DFT code (15 atoms): 12 s on 8 vCPUs (AMD EPYC).", "CCSD(T) in a triple-zeta basis, and MP2 in a quadruple-zeta one, in the DFT code, 2 runs (13 to 15 atoms): 255 to 963 s each on 32 vCPUs (AMD EPYC).", "PBE0 single points without and with spin–orbit coupling, in the DFT code, 4 runs (2 to 13 atoms): 4 to 101 s each on 4 vCPUs (AMD EPYC).", "CCSD(T) in a triple-zeta basis, and MP2 in a quadruple-zeta one, in the DFT code, in which at least one calculation stopped for want of memory (13 atoms): 226 s on 16 vCPUs (AMD EPYC).", "PBE0-D3(BJ) relaxations and vibrations, in the DFT code, 3 runs (2 to 10 atoms): 9 to 1,959 s each on 4 vCPUs (AMD EPYC).", "single points in four functionals, with PBE0's charges and bond orders, in the DFT code, 3 runs (2 to 10 atoms): 7 to 374 s each on 4 vCPUs (AMD EPYC).", "CCSD(T) in a triple-zeta basis, and MP2 in a quadruple-zeta one, in the DFT code (2 atoms): 4 s on 4 vCPUs (AMD EPYC).", "CCSD(T) in a triple-zeta basis, and MP2 in a quadruple-zeta one, in the DFT code, 2 runs (5 to 10 atoms): 84 to 222 s each on 8 vCPUs (AMD EPYC)."]}